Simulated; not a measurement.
{"formula": "Sr2NbO4", "space_group": "I4/mmm", "property": "relaxed structure and formation energy", "method": {"name": "r²SCAN", "program": "dft", "known_error": "On oxides and halides in our tests, it missed measured formation enthalpies by 0.07 eV per atom and volumes by 1% on average. Its competing phases and elements may have used any of our builds. Put on one zero, their energies agreed within 0.13 meV per atom in nine of ten, but about one magnetic run in fifty ended in another state."}, "notes": ["A learned potential took the relaxation's first steps, and DFT finished it. No distortion of lower symmetry was looked for, except any that an order of spins or orbitals brings, so the crystal may be unstable against one.", "The hull is built from a list of measured and predicted phases of these elements, in the same method. Most of those were relaxed by a learned potential and then loosely by DFT, which in a few left the potential's cell as it was.", "In our tests the cohesive energies of 22 transition metals missed by 0.4 eV per atom on average, and a compound carries its elements' errors in proportion.", "The states at the Fermi level are averaged over about 0.1 eV.", "A label such as O1 counts that element's sites, in the structure's order.", "The formation energy is relative to fcc Sr (ferromagnetic in r²SCAN, unlike the real metal; the moments lower that metal by about 8 meV per Sr atom), bcc Nb and O₂ molecules.", "Our list of phases has no other structure of this formula, so none was compared.", "Without a U, r²SCAN can turn an insulating oxide or halide with moments into a metal.", "r²SCAN can give a metal moments that are too large, or that the real one lacks, and can choose the wrong order."], "structure": {"cell": {"a": 4.006, "c": 12.738}, "sites": [["Sr", "4e", 0, 0, 0.3532], ["Nb", "2a", 0, 0, 0], ["O", "4c", 0, 0.5, 0], ["O", "4e", 0, 0, 0.1635]], "relaxed_in": "r²SCAN", "before_relaxation": {"source": "a calculated one from the Alexandria database", "space_group": "I4/mmm", "cell": {"a": 4.076, "c": 12.738}, "sites": [["Sr", "4e", 0, 0, 0.3545], ["Nb", "2a", 0, 0, 0], ["O", "4c", 0, 0.5, 0], ["O", "4e", 0, 0, 0.164]]}}, "values": {"formation_energy_eV_per_atom": -3.043, "energy_above_hull_meV_per_atom": 28, "cohesive_energy_eV_per_atom": 6.1, "band_gap_eV": 0.0, "states_at_fermi_level_per_eV_per_atom": 0.24, "unenhanced_sommerfeld_coefficient_mJ_per_K2_per_mol_of_atoms": 0.56, "density_g_per_cm3": 5.4, "volume_Å3_per_atom": 14.6, "magnetic_order": "antiferromagnetic", "kind_of_order_is_decided_in_this_method": true, "net_moment_μB_per_formula_unit": 0.0, "dimensions_of_bonding": 3, "is_polar": false, "nearest_neighbours_Å": {"Nb–O": 2.0, "Sr–O": 2.42}, "neighbours": {"Sr": "9 O (1 at 2.42, 4 at 2.74 and 4 at 2.84 Å)", "Nb": "6 O (4 at 2.00 and 2 at 2.08 Å) [NbO₆ octahedron]", "O1": "2 Nb at 2.00 Å (180° apart) and 4 Sr at 2.74 Å", "O2": "1 Nb at 2.08 Å and 5 Sr (1 at 2.42 and 4 at 2.84 Å)"}, "shortest_distances_of_other_pairs_Å": {"Sr–Nb": 3.39, "Sr–Sr": 3.74}, "lowest_mixture_of_other_formulas": [{"formula": "Sr6Nb2O11", "space_group": "P1", "share_of_atoms": 0.835, "formation_energy_eV_per_atom": -3.145, "structure_is_from": "Alexandria"}, {"formula": "SrNb2O4", "space_group": "Pbcm", "share_of_atoms": 0.154, "formation_energy_eV_per_atom": -2.891, "structure_is_from": "the Materials Project"}, {"formula": "Nb", "share_of_atoms": 0.011}], "energy_above_that_mixture_meV_per_atom": 28}, "notes_on_the_results": {"notes": ["Through its 9 O, Sr shares faces with 5 Sr and 4 Nb, edges with 4 Sr, and corners with 8 Sr and 1 Nb. Through its 6 O, Nb shares faces with 8 Sr, and corners with 2 Sr and 4 Nb (Nb–O–Nb 180°).", "The relaxed crystal is itself among the listed phases, one built by analogy."]}, "run_times": {"relaxation_and_ground_state": ["The learned potential PET-MAD, first guess at the structure, which DFT may not use (7 atoms): 12 s on 4 vCPUs (Intel Xeon).", "r²SCAN single point, 7 runs: from 3 s (7 atoms, 256 k-points, light settings) to 10 s (14 atoms, 128 k-points, spin-polarised, light settings) on 4 vCPUs, summing to 45 s.", "r²SCAN single point, 2 runs (14 atoms, spin-polarised): 7 s (144 k-points, light settings) and 9 s (432 k-points) on 16 vCPUs.", "r²SCAN relaxation, 3 runs (spin-polarised): from 10 s (7 atoms, 400 k-points, 9 steps) to 16 s (14 atoms, 432 k-points, 6 steps) on 16 vCPUs (AMD EPYC), summing to 36 s.", "r²SCAN single point with band energies (14 atoms, 432 k-points, bands at 130 k-points, spin-polarised): 19 s on 16 vCPUs (AMD EPYC).", "Together these used 23 vCPU-minutes."]}}